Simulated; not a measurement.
{"formula": "Sc8FeSn2", "space_group": "Immm", "property": "a calculation that gave no result", "of": {"calculation": "magnetocrystalline anisotropy", "settings": {"functional": "r2SCAN", "self-consistent": false}}, "method": {"name": "magnetocrystalline anisotropy, for the crystal as relaxed in r²SCAN", "program": "dft"}, "notes": ["The remaining notes are on the crystal's structure and ground state.", "r²SCAN puts the magnetic metals Cr, Fe and Co too low in energy beside many of their compounds, so one that has been made can seem unstable, most of all where that element is among its competing phases.", "r²SCAN can give a metal moments that are too large, or that the real one lacks, and can choose the wrong order."], "structure": {"cell": {"a": 5.085, "b": 6.48, "c": 14.668}, "sites": [["Sc", "4g", 0, 0.2446, 0], ["Sc", "4i", 0, 0, 0.1881], ["Sc", "8l", 0, 0.2419, 0.3753], ["Fe", "2b", 0, 0.5, 0.5], ["Sn", "4j", 0.5, 0, 0.3142]], "relaxed_in": "r²SCAN", "starting_structure": "a calculated one from the Alexandria database"}, "ground_state": {"method": "r²SCAN", "program": "dft", "energy_above_hull_meV_per_atom": 65, "magnetic_order": "ferrimagnetic"}, "notes_on_the_results": {"notes": ["The anisotropy is not settled, since the spins' response to spin–orbit coupling could not be solved."]}, "run_times": {"this_calculation": ["r²SCAN single point with force-theorem magnetic anisotropy, stopped by an error (11 atoms, 243 k-points, spin-polarised): 66 s on 16 vCPUs (AMD EPYC)."]}}